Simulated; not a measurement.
{"formula": "BeSe", "space_group": "F-43m", "property": "relaxed structure and ground state", "method": {"name": "MS2", "program": "VASP 6.6.1", "in_general": "The crystal is relaxed with density functional theory in VASP, a plane-wave PAW code, using MS2, a meta-GGA functional, with spin. DFT starts from a learned potential's guess (PET-MAD or PET-OMat) where that lies near the starting structure, and from the starting structure too where the guess goes far. A few collinear magnetic orders are tried wherever a moment survives, and the relaxation keeps the starting symmetry unless such an order lowers it. All this is at 0 K, for perfectly ordered crystals, without zero-point energy, spin–orbit coupling, a Hubbard U or long-range dispersion forces. VASP gives the energies, forces and stresses, and our own optimiser moves the atoms and the cell, with the stress corrected for the finite cutoff. In our tests, runs on one structure settled in states up to 0.17 eV per atom apart, and volumes were up to 8% too small."}, "structure": {"cell": {"a": 5.141}, "sites": [["Be", "4a", 0, 0, 0], ["Se", "4c", 0.25, 0.25, 0.25]], "relaxed_in": "MS2", "starting_structure": "a calculated one from the Materials Project", "before_relaxation": {"space_group": "F-43m", "cell": {"a": 5.168}, "sites": [["Be", "4a", 0, 0, 0], ["Se", "4c", 0.25, 0.25, 0.25]]}}, "values": {"volume_Å3_per_atom": 16.98, "density_g_per_cm3": 4.3, "formation_energy_eV_per_atom": -0.93, "band_gap_eV": 3.11, "least_direct_gap_eV": 5.18, "magnetic_order": "none"}, "notes_on_the_results": {"notes": ["Relaxed BeSe: space group F-43m, 2 atoms in the primitive cell, 16.98 Å³ per atom, 4.30 g/cm³", "Neighbours: Be has 4 Se at 2.23 Å [BeSe₄ tetrahedron]. Se has 4 Be at 2.23 Å. The shortest Be–Be distance is 3.63 Å.", "Formation energy: −0.930 eV per atom, from hcp Be (space group P6_3/mmc) and trigonal Se (space group P3_121).", "Magnetism: no moments survive from a start with parallel spins.", "Band gap (MS2): 3.11 eV, indirect, from Γ to X. The least direct gap is 5.18 eV, at Γ."]}, "run_times": {"this_calculation": ["VASP, MS2 single point, 2 runs (2 atoms): 13 s (5×5×5 k-mesh, spin-polarised, light settings) and 13 s (8×8×8 k-mesh) on 4 vCPUs (AMD EPYC).", "The learned potential PET-OMat, finite-difference Hessian to precondition DFT's relaxation (2 atoms): 9 s on 4 vCPUs (AMD EPYC).", "VASP, MS2 relaxation (2 atoms, 5×5×5 k-mesh, 3 steps): 24 s on 4 vCPUs (AMD EPYC).", "VASP, MS2 single point with band energies (2 atoms, 7×7×7 k-mesh, bands at 77 k-points): 36 s on 4 vCPUs (AMD EPYC).", "Together these used 6.3 vCPU-minutes."]}}